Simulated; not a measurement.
{"material": "amorphous B₅₅Si₂₄N₂₁ at 2.446 g/cm³", "nominal_atomic_percent": {"B": 55.0, "N": 21.0, "Si": 24.0}, "how_its_cells_were_made": "Learned potentials (NEPs) cooled 6 melts of about 100 atoms (starting temperature 3100 to 3600 K) at 6.8 to 29 K/ps, at the stated density. Of several coolings of each, the amorphous one of lowest energy was annealed by the learned potential PET-MAD. The amorphous ones were 6 from NEP89. VASP, in r²SCAN+rVV10 without spin, then relaxed each glass's atoms at 0 K. Springs hindered gas molecules from forming while it was hot. The density is an input. So fast a quench leaves far more dangling bonds than a real film has, and the composition may really crystallise or unmix.", "caution": "Some of these results are doubtful; see the notes after them.", "cell": "Number 1 of 6. One cell's values scatter about the glass's.", "atoms_in_the_cell": {"B": 55, "N": 21, "Si": 24}, "structure": {"method": "A learned potential's quench, last relaxed in r²SCAN+rVV10 by our DFT code.", "cubic_cell_side_angstrom": 10.199, "positions_angstrom": {"B": [[6.64, 5.59, 2.15], [0.58, 4.32, 3.4], [9.43, 3.12, 8.25], [3.51, 8.95, 8.01], [9.79, 3.81, 4.78], [4.27, 9.49, 0.59], [3.41, 5.48, 0.04], [8.52, 7.71, 2.7], [4.77, 6.27, 7.56], [3.86, 8.33, 9.57], [5.7, 7.06, 2.15], [1.41, 6.06, 6.37], [1.49, 7.07, 8.08], [8.31, 6.01, 2.45], [9.43, 1.32, 1.91], [5.55, 4.51, 1.37], [2.05, 3.32, 9.72], [8.56, 9.92, 4.56], [2.97, 1.26, 8.76], [0.39, 5.39, 4.95], [6.03, 6.19, 3.74], [8.19, 1.75, 9.93], [9.73, 0.2, 3.28], [1.21, 8.71, 5.08], [0.79, 6.09, 3.39], [0.4, 5.09, 7.34], [6.68, 7.29, 4.92], [7.41, 7.13, 1.44], [7.69, 8.41, 4.06], [8.07, 3.36, 4.54], [5.75, 8.01, 3.64], [2.11, 7.73, 6.52], [4.91, 7.88, 8.3], [5.02, 5.99, 0.76], [6.94, 3.33, 8.4], [8.68, 5.13, 5.15], [2.21, 6.34, 0.93], [2.37, 2.48, 3.72], [2.65, 7.04, 9.49], [7.94, 6.4, 4.14], [9.76, 5.24, 2.33], [0.48, 1.69, 9.84], [10.0, 8.77, 2.57], [4.2, 3.02, 10.17], [2.65, 0.22, 2.66], [0.13, 0.08, 4.94], [6.94, 8.52, 2.4], [3.94, 7.78, 6.64], [1.18, 9.73, 3.49], [1.2, 7.88, 3.42], [4.41, 6.65, 9.4], [2.19, 6.84, 2.55], [0.44, 7.13, 5.0], [1.04, 2.78, 1.54], [3.72, 6.07, 1.99]], "N": [[1.5, 3.22, 2.88], [8.19, 3.87, 8.02], [4.2, 1.84, 9.26], [8.21, 0.98, 0.97], [2.46, 2.79, 5.19], [6.29, 1.28, 3.09], [6.09, 0.21, 7.81], [4.98, 3.18, 1.26], [9.42, 2.04, 9.2], [3.31, 1.48, 3.06], [4.88, 3.43, 4.16], [5.54, 0.1, 0.54], [6.93, 2.25, 9.35], [1.03, 3.74, 0.42], [0.61, 1.04, 6.04], [1.81, 1.97, 9.21], [2.94, 0.08, 7.8], [0.42, 3.65, 7.49], [3.31, 4.07, 9.76], [3.16, 9.59, 1.54], [0.51, 1.49, 1.1]], "Si": [[2.06, 8.33, 0.93], [6.68, 8.77, 8.21], [9.34, 8.56, 5.9], [8.94, 3.37, 2.78], [5.38, 4.27, 7.12], [6.38, 4.29, 4.87], [4.13, 2.69, 5.73], [8.43, 5.37, 7.14], [0.83, 2.76, 5.94], [6.8, 0.22, 1.76], [0.09, 8.76, 8.18], [5.69, 1.04, 9.28], [6.65, 6.93, 6.85], [5.61, 0.7, 6.14], [4.89, 2.23, 2.76], [4.22, 5.22, 3.83], [0.51, 5.34, 0.68], [9.85, 6.41, 8.94], [10.02, 8.97, 0.41], [8.13, 7.77, 9.86], [7.29, 1.36, 4.62], [1.45, 10.03, 6.91], [4.95, 8.81, 5.22], [3.35, 5.89, 6.01]]}}, "density": {"method": "It's an input.", "g_per_cm3": 2.45}, "pressure": {"method": "The static pressure at that density, in r²SCAN+rVV10 by our DFT code.", "known_error": "It was within 1.5 GPa of VASP's in 19 films. It depends on the quench, and isn't a prediction of a deposited film's stress.", "gpa": -5.6}, "thermal_conductivity": {"method": "Calculated by the harmonic theory of Allen and Feldman, in r²SCAN+rVV10 without spin, by our plane-wave PAW DFT code. That relaxed the cell's atoms again at its volume, to 0.003 eV/Å, and found its force constants by perturbation theory, at 500 eV and the k-point (¼, ¼, ¼). They were interpolated to 4×4×4 wavevectors. The long-ranged forces of the Born charges are left out in this cell, where the filled and empty levels at that k-point, which may be a defect's, lie within 0.5 eV, and the levels there are smeared by 0.05 eV. A mode's diffusivity sums its couplings to the others by the heat flux, and we gave that sum's delta function a Gaussian's standard deviation of 1.8 meV, which is four spacings of the lower half of the modes. The modes have Bose–Einstein statistics, and the structure is frozen at every temperature. Anharmonicity, the long free paths of sound waves, any electrons' heat and a film's interfaces are left out.", "known_error": "It failed its check, and can read far too low. For 17 films of silicon nitride, silicon and carbon at room temperature, it gave a median 0.7 of the measured value, and 0.4 to 1.0 for eight in ten. It told them apart no better than one constant does. Hydrogenated silicon came out at a third of the measured value, and a bulk diamond-like carbon at under a tenth. Three carbon films read 0.8 to 1.5 at room temperature, and 0.4 to 0.9 at 100 K.", "cautions": ["Some of these results are doubtful; see the notes after them."], "at_300_k_w_per_m_k": 1.05, "along_x_y_and_z_at_300_k_w_per_m_k": [1.03, 1.12, 1.01], "by_temperature_w_per_m_k": {"100 K": 0.419, "150 K": 0.654, "200 K": 0.83, "250 K": 0.958, "300 K": 1.05, "400 K": 1.17, "500 K": 1.24, "600 K": 1.28}, "notes_on_the_results": {"cautions": ["In this cell, halving or doubling the Gaussian changes the value at 100 K by 18%."]}}, "notes_on_the_results": {"caution": ["Some or all of this glass's cells have partly unmixed, into domains about as wide as a cell. So the values can depend on the cell's size, and needn't be a uniform glass's."]}, "run_times": ["r²SCAN+rVV10 relaxation, perturbation theory and Allen–Feldman sums in our DFT code (100 atoms): 433 s on 16 vCPUs (AMD EPYC)."]}